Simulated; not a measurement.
{"formula": "MnCoPt2", "space_group": "P4/mmm", "property": "optical response and colour of a metal", "method": {"name": "r²SCAN", "program": "dft", "known_error": "In our tests on 21 metals, its reflectance near 633 nm missed the measured one by 4 percentage points in the median, but by 19 to 28 in copper, TiN and AuAl₂, and in an earlier test by 38 in VN."}, "notes": ["The spectrum is that of independent particles, without local fields or spin–orbit coupling. The free electrons' damping isn't calculated, but taken as 0.1 eV. The transitions between bands are smeared by 0.1 eV, and their lifetimes, which would smooth peaks and dips, are left out.", "A reflectance is a flat surface's at normal incidence, and the colour is that of its mirror reflection in daylight. They and ε are means over polarisations. The film is free-standing and has that mean ε, and the sunlight is AM1.5G. The sphere is far smaller than the wavelength, and a value for a range is a mean over photon energy. The dip is the lowest clear local minimum from 390 to 750 nm, and its place is only rough.", "These are the figures of the magnetic order that is given, and can change much with that order. The plasma energy and colour can be far off if the moments are false. Its magnetic order, with its orbitals, has less symmetry than the structure, and so adds to any difference between polarisations. Domains, or warmth, would average that part out.", "The lowest plasmon is taken as the first energy at which ε₁ rises through zero with an ε₂ under 2, or under 5 if that zero is sharp.", "The remaining notes are on the crystal's structure and ground state.", "r²SCAN puts the magnetic metals Cr, Fe and Co too low in energy beside many of their compounds, so one that has been made can seem unstable, most of all where that element is among its competing phases.", "r²SCAN can give a metal moments that are too large, or that the real one lacks, and can choose the wrong order."], "caution": "The crystal's structure or ground state is in some doubt; see the notes after the results.", "values": {"unscreened_plasma_energy_of_free_electrons_eV": 4.83, "polarisation_of_plasmon_and_onset": "none, as they are those of the mean ε", "lowest_plasmon_eV": null, "interband_onset_eV": null, "reflectance_percent": {"450 nm": 63, "550 nm": 62, "633 nm": 60, "650 nm": 60}, "permittivity_at_633_nm": {"ε1": -0.55, "ε2": 31}, "dip_in_reflectance": {"wavelength_nm": 690, "reflectance_percent": 59}, "interband_ε2": {"0.5 eV": 53, "0.75 eV": 30, "1 eV": 31, "1.25 eV": 34, "1.5 eV": 36, "2 eV": 30, "3 eV": 17, "5 eV": 6.4}, "plasmonic_quality_−ε1/ε2_at_633_nm": 0.02, "colour_CIELAB": {"L*": 83, "a*": -1, "b*": -1, "C*": 2}, "sunlight_absorbed_by_an_opaque_piece_percent": 37, "daylight_through_a_10_nm_film_percent": 14, "width_of_hyperbolic_range_eV": null, "absorption_of_a_small_sphere_in_water_um2_per_um3": {"400 to 700 nm": 11, "700 to 1350 nm": 4.0}, "mean_interband_ε2_from_800_to_2500_nm": 34}, "structure": {"cell": {"a": 3.923, "c": 3.662}, "sites": [["Mn", "1a", 0, 0, 0], ["Co", "1c", 0.5, 0.5, 0], ["Pt", "2e", 0, 0.5, 0.5]], "relaxed_in": "r²SCAN", "starting_structure": "a calculated one from the Alexandria database"}, "ground_state": {"method": "r²SCAN", "program": "dft", "energy_above_hull_meV_per_atom": 36, "magnetic_order": "antiferromagnetic"}, "notes_on_the_results": {"notes": ["The free electrons' plasma energy is 4.83 eV (4.9 across c and 4.8 along c). The mean ε₁ first rises through zero at 0.94 eV, but with an ε₂ of 32 that is too damped to count as a plasmon. The mean ε has no plasmon up to 24 eV.", "The mean ε₂ of the transitions between bands is already over 1 at 0.3 eV, the lowest energy that is looked at, so no onset is given.", "At 633 nm, by axis, ε is −0.05 + 30i across c and −1.5 + 32i along c. Depending on the polarisation, the reflectance runs from 51 to 68%, a contrast of 18 points by the unrounded values.", "The absorption of a small sphere of it in water has no strong, clear peak between 0.5 and 5 eV, but rises to 84 μm² per μm³ by 5 eV. The sphere's plasmon needs ε₁ near −3.5 and a small ε₂.", "From 0.78 eV to 1.67 eV, ε₁ is negative for one polarisation and positive for another, and that is the widest of several such stretches. But to count as hyperbolic it has to be larger in size than ε₂ in both, and no such range is 0.05 eV wide. Within that stretch it comes nearest at 0.96 eV, where ε is −7.4 + 32i across c and 18 + 34i along c.", "The order of its spins splits polarisations that the structure makes alike, so its contrast between polarisations and any hyperbolic range may owe something to that order, and aren't given as values.", "The remaining notes are on the crystal's structure and ground state.", "In its magnetic order, a distortion strains the crystal by up to 0.4%, which is averaged out in the structure that is given."]}, "run_times": {"this_property": ["r²SCAN single point with independent-particle optics (8 atoms, 784 k-points, 392-point k-mesh for the optics, 146 bands, k·p interpolation between the k-points, spin-polarised): 73 s on 16 vCPUs (AMD EPYC)."]}}